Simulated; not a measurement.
{"formula": "C17H15ClN2O5", "space_group": "P-1", "property": "relaxed structure and formation energy", "method": {"name": "r²SCAN+rVV10", "program": "dft", "known_error": "On molecular and organic crystals with hydrogen in our tests, none with a Hubbard U, it put 14 formation energies 0.1 eV per atom below their measured enthalpies, and made volumes 5% too small, on average. Its competing phases and elements may have used any of our builds. Put on one zero, their energies agreed within 0.13 meV per atom in nine of ten, but about one magnetic run in fifty ended in another state."}, "notes": ["The hull is built from a list of measured and predicted phases of these elements, in the same method. Most of those were relaxed by a learned potential and then loosely by DFT, which in a few left the potential's cell as it was.", "The formation energy leaves out zero-point energy, which matters with so much hydrogen.", "The cohesive energy is relative to free atoms, and not to free molecules.", "An organic compound can lie far above the hull and still keep, since its bonds change only over high barriers.", "The groups are judged by their atoms' distances, and leave out bonds to metals.", "A label such as C1 counts that element's sites, in the structure's order.", "The formation energy is relative to graphite, H₂ molecules, O₂ molecules, N₂ molecules and Cl₂ molecules.", "Our list of phases has no other structure of this formula, so none was compared."], "caution": "Some of these results are doubtful; see the notes after them.", "structure": {"cell": {"a": 6.984, "b": 7.641, "c": 15.925, "alpha": 84.17, "beta": 83.4, "gamma": 66.06}, "sites": [["C", "2i", 0.0648, 0.4158, 0.171], ["C", "2i", 0.065, 0.7145, 0.3366], ["C", "2i", 0.0718, 0.2372, 0.2042], ["C", "2i", 0.0928, 0.509, 0.6131], ["C", "2i", 0.1014, 0.9779, 0.7248], ["C", "2i", 0.0963, 0.3548, 0.415], ["C", "2i", 0.106, 0.798, 0.7661], ["C", "2i", 0.1106, 0.3332, 0.6516], ["C", "2i", 0.1127, 0.1624, 0.4519], ["C", "2i", 0.1356, 0.4353, 0.8332], ["C", "2i", 0.2356, 0.1646, 0.9304], ["C", "2i", 0.2541, 0.5834, 0.367], ["C", "2i", 0.2597, 0.9609, 0.9392], ["C", "2i", 0.2665, 0.4086, 0.4055], ["C", "2i", 0.2661, 0.5726, 0.087], ["C", "2i", 0.3019, 0.6457, 0.7739], ["C", "2i", 0.3156, 0.4672, 0.8071], ["H", "2i", 0.0415, 0.8438, 0.5405], ["H", "2i", 0.1123, 0.9522, 0.9282], ["H", "2i", 0.1778, 0.1303, 0.5135], ["H", "2i", 0.1808, 0.5792, 0.0326], ["H", "2i", 0.2168, 0.0498, 0.4106], ["H", "2i", 0.2288, 0.5456, 0.6049], ["H", "2i", 0.2563, 0.9823, 0.7116], ["H", "2i", 0.2107, 0.7112, 0.1145], ["H", "2i", 0.2606, 0.235, 0.6734], ["H", "2i", 0.3093, 0.9002, 1.0016], ["H", "2i", 0.3889, 0.6213, 0.36], ["H", "2i", 0.3783, 0.8802, 0.8909], ["H", "2i", 0.4331, 0.5242, 0.0675], ["H", "2i", 0.4431, 0.6685, 0.7517], ["H", "2i", 0.4659, 0.3463, 0.8103], ["O", "2i", 0.1532, 0.2498, 0.855], ["O", "2i", 0.2503, 0.4289, 0.1497], ["O", "2i", 0.2754, 0.2505, 0.9803], ["O", "2i", 0.3285, 0.9685, 0.1477], ["O", "2i", 0.3996, 0.0777, 0.2551], ["N", "2i", 0.0691, 0.8845, 0.2962], ["N", "2i", 0.2819, 0.0809, 0.2034], ["Cl", "2i", 0.4962, 0.7499, 0.5563]], "relaxed_in": "r²SCAN+rVV10", "before_relaxation": {"source": "a measured one from the Crystallography Open Database", "space_group": "P-1", "cell": {"a": 7.035, "b": 7.672, "c": 17.272, "alpha": 83.48, "beta": 84.99, "gamma": 66.7}, "sites": [["C", "2i", 0.0619, 0.4205, 0.1763], ["C", "2i", 0.0665, 0.7201, 0.3371], ["C", "2i", 0.0705, 0.2447, 0.2096], ["C", "2i", 0.0867, 0.5021, 0.613], ["C", "2i", 0.0954, 0.973, 0.7215], ["C", "2i", 0.0985, 0.3658, 0.4155], ["C", "2i", 0.1029, 0.7917, 0.761], ["C", "2i", 0.1053, 0.3288, 0.6512], ["C", "2i", 0.1131, 0.1747, 0.4541], ["C", "2i", 0.1336, 0.4323, 0.8281], ["C", "2i", 0.239, 0.168, 0.9223], ["C", "2i", 0.2521, 0.5925, 0.3665], ["C", "2i", 0.2612, 0.9658, 0.9367], ["C", "2i", 0.2654, 0.4203, 0.4048], ["C", "2i", 0.2664, 0.5543, 0.0888], ["C", "2i", 0.2947, 0.6401, 0.7689], ["C", "2i", 0.3094, 0.4641, 0.8017], ["H", "2i", 0.0227, 0.828, 0.5397], ["H", "2i", 0.134, 0.9566, 0.926], ["H", "2i", 0.1706, 0.1544, 0.5043], ["H", "2i", 0.1817, 0.5511, 0.0487], ["H", "2i", 0.2006, 0.0761, 0.4222], ["H", "2i", 0.2035, 0.5317, 0.6061], ["H", "2i", 0.2197, 0.9885, 0.71], ["H", "2i", 0.2223, 0.6825, 0.1028], ["H", "2i", 0.2328, 0.2443, 0.6692], ["H", "2i", 0.2924, 0.9219, 0.9902], ["H", "2i", 0.3684, 0.6229, 0.3605], ["H", "2i", 0.3714, 0.8886, 0.9033], ["H", "2i", 0.4086, 0.5101, 0.0699], ["H", "2i", 0.4148, 0.6587, 0.7515], ["H", "2i", 0.4389, 0.3651, 0.8063], ["O", "2i", 0.1492, 0.248, 0.853], ["O", "2i", 0.2466, 0.435, 0.1552], ["O", "2i", 0.2885, 0.2549, 0.9634], ["O", "2i", 0.3219, 0.9843, 0.1574], ["O", "2i", 0.3928, 0.0788, 0.2608], ["N", "2i", 0.069, 0.8918, 0.2976], ["N", "2i", 0.2784, 0.0891, 0.2101], ["Cl", "2i", 0.4978, 0.7348, 0.5585]]}}, "values": {"formation_energy_eV_per_atom": -0.167, "energy_above_hull_meV_per_atom": 360, "cohesive_energy_eV_per_atom": 4.95, "band_gap_eV": 1.93, "gap_is_direct": true, "least_direct_gap_eV": 1.93, "density_g_per_cm3": 1.56, "volume_Å3_per_atom": 9.63, "magnetic_order": "none", "covalent_groups_of_non_metals_per_formula_unit": {"C17H15ClN2O5": 1}, "dimensions_of_bonding": 0, "is_polar": false, "nearest_neighbours_Å": {"C–H": 1.08, "C–O": 1.2, "O–N": 1.22, "C–N": 1.28, "C–C": 1.38, "C–Cl": 1.74}, "neighbours": {"C1 and C10": "1 O at 1.34 to 1.38 Å and 2 C at 1.39 to 1.40 Å", "C2 and C3": "1 N at 1.40 to 1.47 Å and 2 C at 1.40 Å", "C4, C8, C12, C16 and C17": "1 H at 1.08 Å and 2 C at 1.38 to 1.40 Å (C–C–C 120 to 122°)", "C5": "1 H at 1.09 Å, 1 N at 1.28 Å and 1 C at 1.45 Å (N–C–C 123°)", "C6 and C7": "3 C at 1.40 to 1.49 Å", "C9 and C13": "3 H at 1.08 to 1.09 Å and 1 C at 1.49 Å", "C11": "2 O at 1.20 and 1.38 Å and 1 C at 1.49 Å", "C14": "2 C at 1.39 and 1.40 Å (123° apart) and 1 Cl at 1.74 Å", "C15": "3 H at 1.09 Å and 1 O at 1.44 Å", "H1, H2, H3, H4, H5, H6, H7, H8, H9, H10, H11, H12, H13, H14 and H15": "1 C at 1.08 to 1.09 Å", "O1 and O2": "2 C at 1.34 to 1.44 Å (118 to 120° apart)", "O3": "1 C at 1.20 Å", "O4 and O5": "1 N at 1.22 Å", "N1": "2 C at 1.28 and 1.40 Å (120° apart)", "N2": "2 O at 1.22 Å (125° apart) and 1 C at 1.47 Å", "Cl": "1 C at 1.74 Å"}, "lowest_mixture_of_other_formulas": [{"formula": "C", "share_of_atoms": 0.412}, {"formula": "H2O", "space_group": "R-3", "share_of_atoms": 0.225, "formation_energy_eV_per_atom": -1.067, "structure_is_from": "the Materials Project"}, {"formula": "(NH4)2CO3·H2O", "space_group": "Pnma", "share_of_atoms": 0.212, "formation_energy_eV_per_atom": -0.855, "structure_is_from": "OQMD"}, {"formula": "NH4Cl", "space_group": "P-43m", "share_of_atoms": 0.15, "formation_energy_eV_per_atom": -0.706, "structure_is_from": "the Materials Project"}], "energy_above_that_mixture_meV_per_atom": 360}, "measured": ["Measured at an unlisted temperature: a = 7.035 Å, b = 7.672 Å, c = 17.272 Å, α = 83.48°, β = 84.99° and γ = 66.70° (Su et al., Acta Crystallographica E, 2012; COD 2233593). The relaxed volume is 9.4% smaller. In the measured cell, the relaxed fractional coordinates put the farthest atom 0.33 Å from its measured place."], "notes_on_the_results": {"notes": ["DFT reaches this structure both by itself and after a learned potential has taken the relaxation's first steps. No distortion of lower symmetry was looked for, except any that an order of spins or orbitals brings, so the crystal may be unstable against one.", "Its volume ends 9% smaller and its cell's c ends 8% shorter than in the measured structure from which it began. The calculation leaves out thermal and zero-point expansion.", "The strongest bonds, judged by their lengths, form separate C₁₇H₁₅O₅N₂Cl groups, and the shortest contact between those is H–H at 2.25 Å. Between atoms other than H it is C–O at 2.95 Å.", "No moments survive from a start with parallel spins.", "The band gap is direct, at the zone-boundary point k = (0, 0.5, 0). Here k is in the reciprocal axes of the conventional cell.", "In our tests on crystals of molecules, so narrow a gap in r²SCAN+rVV10 was typically 25 to 40% narrower than HSE06's, which may itself be too narrow."]}, "run_times": {"relaxation_and_ground_state": ["The learned potential PET-MAD, first guess at the structure, which DFT may not use (80 atoms): 54 s on 4 vCPUs (AMD EPYC).", "r²SCAN+rVV10 single point, 2 runs (80 atoms, spin-polarised): 15 s (12 k-points) and 15 s (16 k-points) on 16 vCPUs (AMD EPYC).", "r²SCAN+rVV10 relaxation, 5 runs (80 atoms): from 9 s (12 k-points, 2 steps) to 39 s (12 k-points, 17 steps) on 16 vCPUs (AMD EPYC), summing to 99 s.", "r²SCAN+rVV10 single point with band energies, 2 runs (80 atoms, 18 k-points): 10 s (bands at 15 k-points) and 23 s (bands at 72 k-points) on 16 vCPUs (AMD EPYC).", "Together these used 47 vCPU-minutes."]}}